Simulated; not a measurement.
{"formula": "ZnSiSb2", "space_group": "I-42d", "property": "surface energy and band edges", "of": {"face": "(0 0 1)", "termination": "half a plane of Sb, with ZnSi at 1.49 Å beneath it as cut"}, "method": {"name": "r²SCAN+rVV10 on a slab, with HSE06 for the band edges that are marked so", "program": "dft", "known_error": "In our tests on ten faces, ionisation energies were on average 0.4 eV off in HSE06 and 0.8 in r²SCAN, and up to 1.1 and 1.7 too low (MgO), and seven faces' affinities 0.3 and 0.4 eV off on average, and up to 0.9 and 1.2; the surface energy is untested."}, "notes": ["The band edges are the crystal's own, and leave out the face's states in the gap.", "The cut leaves half of one plane on each side, and a face that ends in a whole plane can have very different values.", "The cut breaks 5.5 Si–Sb (2.59 Å) and 5.5 Zn–Sb (2.62 Å) bonds per nm², for the two new faces together.", "The slab is bare and stoichiometric. A learned potential (PET-OMat) chose its cut and starting positions, from which r²SCAN+rVV10 relaxed it, with its middle held. A reconstruction may have been missed.", "The remaining notes are on the crystal's structure and ground state.", "Without spin–orbit coupling, a narrow gap in r²SCAN+rVV10 of a compound of Sb, Te, Hg or Tl can be too wide as well as too narrow.", "With spin–orbit coupling a gap in r²SCAN+rVV10 is usually too narrow, so it needn't be nearer the real one than the gap without."], "caution": "Some of these results are doubtful; see the notes after them.", "structure": {"cell": {"a": 6.038, "c": 11.898}, "sites": [["Zn", "4a", 0, 0, 0], ["Si", "4b", 0, 0, 0.5], ["Sb", "8d", 0.2541, 0.25, 0.125]], "relaxed_in": "r²SCAN+rVV10", "starting_structure": "a calculated one from the Alexandria database", "slab": {"atoms": 64, "thickness_A": 23.8, "surface_cell": {"a": 6.04, "b": 12.08, "gamma": 90.0}}}, "values": {"surface_energy_J_per_m2": 0.89, "ionisation_energy_eV": 4.84, "electron_affinity_eV": 4.0, "ionisation_energy_hse06_eV": 5.0, "electron_affinity_hse06_eV": 3.82, "gap_at_face_eV": 0.44, "empty_surface_states_below_conduction_bottom_eV": 0.4, "tensile_surface_stress_averaged_over_directions_N_per_m": 0.8, "outer_atoms_move_out_from_slab_middle_A": {"Sb": 0.16}}, "ground_state": {"method": "r²SCAN+rVV10", "program": "dft", "energy_above_hull_meV_per_atom": 40, "magnetic_order": "none"}, "notes_on_the_results": {"notes": ["Relaxing moves Si atoms by up to 1.4 Å, so the values are of a face that has rearranged, and may no longer end as it was cut.", "The values leave out spin–orbit coupling, which takes the crystal's gap from 0.83 to 0.64 eV, and can move both band edges.", "Another cut of this face, which the learned potential puts about as low or lower, wasn't calculated to the end or failed a check."]}, "run_times": {"this_property": ["The learned potential PET-OMat, first guess at the structure, which DFT may not use (8 atoms): 9 s on 4 vCPUs (AMD EPYC).", "The learned potential PET-OMat, screening and relaxations of candidate slabs, 3 runs (at most 128 atoms): from 27 s (1 face) to 4.8 min (13 faces) on 16 vCPUs (AMD EPYC), summing to 6.3 min.", "r²SCAN+rVV10 relaxation in a fixed cell, 6 runs (cell with vacuum): from 34 s (24 atoms, 16 k-points, 5 steps) to 1.8 min (64 atoms, 8 k-points, 8 steps) on 16 vCPUs (AMD EPYC), summing to 7.5 min.", "r²SCAN+rVV10 single point, 13 runs: from 13 s (16 atoms, 96 k-points) to 2.6 min (64 atoms, 49 k-points, cell with vacuum) on 16 vCPUs (AMD EPYC), summing to 9.6 min.", "r²SCAN+rVV10 single point (24 atoms, 9 k-points, cell with vacuum): 33 s on 4 vCPUs (AMD EPYC).", "r²SCAN+rVV10 single point, 2 runs: 7 s (8 atoms, 128 k-points) and 38 s (16 atoms, 105 k-points) on 4 vCPUs (Intel Xeon 6975P-C).", "r²SCAN+rVV10 single point with band energies, 3 runs (cell with vacuum): from 60 s (40 atoms, 16 k-points, bands at 20 k-points) to 2.6 min (64 atoms, 15 k-points, bands at 14 k-points) on 16 vCPUs (AMD EPYC), summing to 5.7 min.", "r²SCAN+rVV10 single point with band energies, 2 runs (8 atoms, bands at 1 k-point): 11 s (75 k-points) and 13 s (5×5×5 k-mesh) on 4 vCPUs (AMD EPYC).", "HSE06 single point with band energies (8 atoms, 75 k-points, bands at 5 k-points): 28 s on 16 vCPUs (AMD EPYC).", "HSE06 single point, 3 runs (cell with vacuum): from 75 s (24 atoms, 9 k-points) to 3.6 min (48 atoms, 6 k-points) on 16 vCPUs (AMD EPYC), summing to 8.4 min.", "Together these used 10 vCPU-hours.", "These runs were for 4 cuts of its faces together."]}}